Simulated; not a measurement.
{"formula": "NiScF5", "space_group": "C2/c", "property": "magnetic ordering temperature, exchange couplings and magnons", "method": {"name": "r²SCAN+U (U = 2.4 eV on Ni) fit to collinear orders' energies, with a classical Monte Carlo", "program": "The DFT code and UppASD 6.0.2", "known_error": "On oxides and fluorides with a U it was mostly too low, and came within a quarter of the measured ordering temperature for 7 of 9 in our first test but only 1 of 11 in a second, where it gave 0.1 to 2 times the measured one, and it was far too high for a ferromagnetic iodide."}, "notes": ["These values belong to the calculated collinear order, which may well not be the real one, and another order would have others.", "The couplings are from the energies of collinear orders, with the relaxed crystal held. 16 runs were made, in cells of up to 28 atoms. The k-meshes have 30 to 60 points.", "The magnons are from linear spin-wave theory without anisotropy.", "The Curie–Weiss temperature is much rougher than an ordering temperature, and can have the wrong sign where couplings compete.", "A coupling's neighbours are the number of such pairs that an atom of its first site has, on average.", "With the same couplings, quantum spins S would have mean-field and Curie–Weiss temperatures (S + 1)/S times as large as these classical ones.", "With a U the couplings and magnons may still be too strong. Classical spins order too low, which can hide that in the temperature.", "The remaining notes are on the crystal's structure and ground state.", "In our tests on five chlorides and bromides, the gap in r²SCAN with a U was up to 1.5 eV too narrow. We have tested no fluoride, whose gap may be several eV too narrow.", "r²SCAN+U can choose the wrong magnetic order, or give one to a crystal that really has none."], "caution": "Some of these results are doubtful; see the notes after them.", "structure": {"cell": {"a": 8.583, "b": 6.365, "c": 7.179, "beta": 114.25}, "sites": [["Ni", "4a", 0, 0, 0], ["Sc", "4e", 0, 0.4524, 0.25], ["F", "4e", 0, 0.1243, 0.25], ["F", "8f", 0.0123, 0.3158, 0.9576], ["F", "8f", 0.2501, 0.4647, 0.3671]], "relaxed_in": "r²SCAN+U (U = 2.4 eV on Ni)", "starting_structure": "a calculated one from the Alexandria database"}, "values": {"neel_temperature_K": 4.7, "mean_field_temperature_K": 17, "curie_weiss_temperature_K": -19, "model_keeps_the_order": true, "magnon_bandwidth_meV": 4.7, "fastest_magnon_speed_km_per_s": 2.5, "slowest_magnon_speed_km_per_s": 0.08, "mean_spins_with_what_they_induce_μB": {"Ni": 2.0}, "chief_couplings": [{"pair": "Ni–Ni", "distance_Å": 3.59, "neighbours": 2, "spins": "opposed", "J_meV": -2.04}, {"pair": "Ni–Ni", "distance_Å": 5.34, "neighbours": 4, "spins": "parallel", "J_meV": 0.0}, {"pair": "Ni–Ni", "distance_Å": 5.36, "neighbours": 4, "spins": "opposed", "J_meV": 0.0}, {"pair": "Ni–Ni", "distance_Å": 6.36, "neighbours": 2, "spins": "parallel", "J_meV": -0.11}, {"pair": "Ni–Ni", "distance_Å": 7.18, "neighbours": 2, "spins": "parallel", "J_meV": 0.01}, {"pair": "Ni–Ni", "distance_Å": 7.31, "neighbours": 4, "spins": "opposed", "J_meV": -0.14}]}, "ground_state": {"method": "r²SCAN+U", "program": "dft", "energy_above_hull_meV_per_atom": 44, "magnetic_order": "antiferromagnetic"}, "notes_on_the_results": {"notes": ["They are fitted to E = −Σ J e·e over pairs of unit vectors, so a positive J favours parallel spins. There are 7 couplings, out to 7.3 Å, which take in those of longer bonds. The fit misses the energies by 0.00 meV per spin, where those energies span 4.7 meV per spin.", "All of one atom's couplings add up to: Ni +4.44 meV. In such a sum each counts as positive where it favours this order. In the model, parallel spins lie 4.6 meV per spin above this order, with the structure held.", "In the model this order is stable against every small turn, so no spiral, canting or other order lies lower.", "In one direction its order has next to no stiffness, since its layers or chains are hardly coupled or since couplings cancel, and a lone layer or chain of such spins never quite orders. So the Monte Carlo's figure is only an estimate: the temperature at which the order spreads across the finite sample that was simulated, or across one of its layers. Whether and where the real crystal orders would depend on its anisotropy and on quantum fluctuations, which are left out."]}, "run_times": {"this_property": ["r²SCAN+U single point, 2 runs (14 atoms, 60 k-points, spin-polarised): 10 to 12 s each on 4 vCPUs (AMD EPYC).", "r²SCAN+U single point, 14 runs (28 atoms, 30 k-points, spin-polarised): 9 to 17 s each on 16 vCPUs (AMD EPYC), summing to 3.0 min.", "UppASD, classical Heisenberg Monte Carlo temperature scan with the model's ground state and spin waves (2 spins and 18 couplings per cell, supercells of some thousands of spins): 44 s on 16 vCPUs (AMD EPYC).", "Together these used 61 vCPU-minutes."]}}